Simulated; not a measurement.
{"formula": "BaCa5Te6", "space_group": "C2/m", "property": "point defect", "of": {"defect": "K on Ba's site"}, "method": {"name": "r²SCAN+rVV10 supercell at one k-point, searched from several starting structures in PBEsol, corrected for its size, and set against HSE06's band edges", "program": "VASP 6.6.1, with our DFT code for the band edges and the permittivity, and pydefect 0.10.1 for the correction", "known_error": "Twenty-four acceptors' levels were 0.26 eV from measured ones on average, and mostly too deep; formation energies were 0.5 eV off for Schottky and Frenkel pairs, nearly all in halides, and a like calculation of neutral oxygen vacancies was 0.8 eV off."}, "notes": ["Charges from +1 to −1 were calculated, in a supercell of 48 atoms whose images lie 12.1 Å apart. There, at one mean-value k-point, away from Γ, VASP relaxed ten defect structures with PBEsol, and then, with r²SCAN+rVV10, the best at each charge that the defect held. A relaxation stops, often at its first step in the second functional, once it is predicted to gain under 4 meV more in the first or 8 meV in the second, and that gain is counted. One that runs out of steps may have up to 50 meV left. The size correction (after Kumagai and Oba) uses a static permittivity of 11.7 to 12.0 by axis.", "Only the nearest neighbours are listed, so longer bonds may be left out.", "The remaining notes are on the crystal's structure and ground state.", "The gap in r²SCAN+rVV10 is typically 20 to 30% too narrow, by our tests.", "With spin–orbit coupling a gap in r²SCAN+rVV10 is usually too narrow, so it needn't be nearer the real one than the gap without."], "caution": "Some of these results are doubtful; see the notes after them.", "structure": {"cell": {"a": 7.926, "b": 13.724, "c": 7.918, "beta": 109.57}, "sites": [["Ba", "2a", 0, 0, 0], ["Ca", "2d", 0, 0.5, 0.5], ["Ca", "4g", 0, 0.3323, 0], ["Ca", "4h", 0, 0.1632, 0.5], ["Te", "4i", 0.2622, 0, 0.7416], ["Te", "8j", 0.2391, 0.3257, 0.7414]], "relaxed_in": "r²SCAN+rVV10", "starting_structure": "a calculated one from the Alexandria database"}, "values": {"host_band_gap_eV": 2.26, "stable_charges": [0, -1], "transition_levels": [{"charges": "0/-1", "above_valence_band_eV": 0.05, "below_conduction_band_eV": 2.21, "kind": "shallow acceptor"}], "formation_energy_with_fermi_level_at_valence_band_top_eV": {"0": 0.71, "-1": 0.76}, "formation_energy_with_fermi_level_in_mid_gap_eV": -0.37, "growth_for_these_energies": {"favours_the_defect": "most", "chemical_potentials_from_elements_at_0_K_eV": {"K": -1.67, "Ba": -3.87}, "in_equilibrium_with": ["the phases into which the crystal would decompose, in its place", "solid BaTe from the Materials Project", "solid K₂Te₂ (structure by analogy)"]}}, "ground_state": {"method": "r²SCAN+rVV10", "program": "our DFT code", "energy_above_hull_meV_per_atom": 25, "magnetic_order": "none"}, "notes_on_the_results": {"notes": ["Aligned by the mean electrostatic potential, HSE06's valence-band top lies 0.24 eV below r²SCAN+rVV10's, and its conduction-band bottom 0.18 eV above r²SCAN+rVV10's, whose gap is 1.84 eV with the supercell's settings. These values leave out spin–orbit coupling, which narrows the ground state's gap by 0.26 eV. Unless it is said below, a deep level stays put while those edges move, so its depth changes by that edge's shift.", "The level (0/−1) is shallow: no deeper state of its hole was found by a search that began in PBEsol, and a hydrogen-like model with a calculated band mass of 0.47 free-electron masses binds it by roughly 0.046 eV.", "At a charge of −1, it has 6 Te at 3.35 Å, where Ba had 6 Te at 3.37 Å.", "These energies put the crystal 25 meV per atom above its competing phases of other formulas, which is within the functional's error, so it is taken as level with them, which narrows the chemical potentials' range or fixes them.", "With the Fermi level at the valence-band top, the formation energy is 1.75 eV at a charge of +1. By these runs that charge is never stable, and in a larger cell the defect may not keep it.", "With the Fermi level less than 1.50 eV below the conduction-band bottom its energy is below zero, so it would form until it had pushed the Fermi level back."]}, "run_times": {"this_property": ["Our DFT code, r²SCAN single point, 2 runs (12 atoms): 14 s (3×3×3 k-mesh) and 36 s (96 k-points) on 4 vCPUs (AMD EPYC).", "Our DFT code, r²SCAN single point with band energies, 2 runs (12 atoms, 3×3×3 k-mesh): 14 s (bands at 52 k-points) and 16 s (bands at 80 k-points) on 16 vCPUs (AMD EPYC).", "Our DFT code, r²SCAN single point with band energies (12 atoms, 3×3×3 k-mesh, bands at 26 k-points): 26 s on 4 vCPUs (AMD EPYC).", "Our DFT code, HSE06 single point with band energies, 2 runs (12 atoms, 3×3×3 k-mesh): 2.3 min (bands at 1 k-point) and 3.0 min (bands at 3 k-points) on 16 vCPUs (Intel Xeon).", "Our DFT code, r²SCAN single point with band energies (12 atoms, 60 k-points, bands at 4 k-points): 8 s on 4 vCPUs (AMD EPYC).", "Our DFT code, r²SCAN DFPT Γ-point phonons, permittivity and Born charges with their ground state (12 atoms, 36 k-points, further k-points of its own for the field's response): 2.3 min on 16 vCPUs (Intel Xeon).", "pydefect, finite-size charge corrections, 10 runs: 1 to 2 s each on 4 vCPUs (AMD EPYC), summing to 14 s.", "Its runs, timed or not, include those on the perfect crystal, and any on an element, but not those behind its hull of competing phases."]}}